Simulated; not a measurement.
{"formula": "Hf2ZrCu", "space_group": "P4/mmm", "property": "Bader charges", "method": {"name": "r²SCAN, with Bader's analysis of the density", "program": "our DFT code", "known_error": "In our tests on over 100 crystals, our DFT code's and VASP's mean charges of an element differed by 0.01 e in the median, and by about 0.3 e at most, in perchlorates, where our DFT code's match a calculation with all the electrons."}, "notes": ["A Bader charge is not an oxidation state: in a salt it's usually smaller, and in an alloy it also counts how the atoms share the space.", "Our own script averages the atoms' charges, and gives any maximum of the density on a bond between two like atoms of a non-metal or metalloid to those atoms.", "Electrons between the atoms, as in an electride, count as an atom's unless the density has a maximum there.", "The values leave out spin–orbit coupling."], "structure": {"cell": {"a": 3.17, "c": 7.833}, "sites": [["Hf", "2g", 0, 0, 0.2825], ["Zr", "1c", 0.5, 0.5, 0], ["Cu", "1d", 0.5, 0.5, 0.5]], "relaxed_in": "r²SCAN", "starting_structure": "a calculated one from the Alexandria database"}, "values": {"mean_charges_e": {"Hf": 0.4, "Zr": 0.49, "Cu": -1.29}, "mean_basin_volumes_Å3": {"Hf": 20.3, "Zr": 19.3, "Cu": 18.9}}, "ground_state": {"method": "r²SCAN", "program": "our DFT code", "energy_above_hull_meV_per_atom": 53, "magnetic_order": "none"}, "run_times": {"this_property": ["Our DFT code, r²SCAN single point with Bader charges (4 atoms, 2,700 k-points): 33 s on 4 vCPUs (AMD EPYC)."]}}